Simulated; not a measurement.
{"formula": "Y4ZrN5", "space_group": "I4/m", "property": "Bader charges", "method": {"name": "r²SCAN, with Bader's analysis of the density", "program": "our DFT code", "known_error": "In our tests on over 100 crystals, our DFT code's and VASP's mean charges of an element differed by 0.01 e in the median, and by about 0.3 e at most, in perchlorates, where our DFT code's match a calculation with all the electrons."}, "notes": ["A Bader charge is not an oxidation state: in a salt it's usually smaller, and in an alloy it also counts how the atoms share the space.", "Our own script averages the atoms' charges, and gives any maximum of the density on a bond between two like atoms of a non-metal or metalloid to those atoms.", "Electrons between the atoms, as in an electride, count as an atom's unless the density has a maximum there."], "structure": {"cell": {"a": 7.617, "c": 4.824}, "sites": [["Y", "8h", 0.2008, 0.3996, 0], ["Zr", "2a", 0, 0, 0], ["N", "2b", 0, 0, 0.5], ["N", "8h", 0.0953, 0.7132, 0]], "relaxed_in": "r²SCAN", "starting_structure": "a calculated one from the Alexandria database"}, "values": {"mean_charges_e": {"Y": 1.91, "Zr": 2.19, "N": -1.96}, "mean_basin_volumes_Å3": {"Y": 12.9, "Zr": 11.9, "N": 15.3}}, "ground_state": {"method": "r²SCAN", "program": "our DFT code", "energy_above_hull_meV_per_atom": 9, "magnetic_order": "none"}, "run_times": {"this_property": ["Our DFT code, r²SCAN single point with Bader charges (10 atoms, 640 k-points): 17 s on 4 vCPUs (AMD EPYC)."]}}